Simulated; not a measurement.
{"formula": "AlRhIrO6", "space_group": "P-31c", "property": "band gap", "method": {"name": "HSE06, without phonons or spin–orbit coupling", "program": "dft", "known_error": "In our tests HSE06 and r²SCAN disagreed on which magnets are half-metals, as on Co₂MnSi and Co₂FeSi, and we have no test of one spin's gap against measurement."}, "notes": ["HSE06 exaggerates a metal's splitting of the spins, and can make a half-metal of one that really has no such gap, or no moments.", "The calculation keeps the crystal's symmetry, so it could miss a gap that needs orbitals or charges to order, or atoms to pair.", "Spin–orbit coupling, which is left out, can open a gap in a partly filled 4d or 5d shell.", "An atomic sphere holds only a third to three quarters of a 4d or 5d ion's spin.", "The remaining notes are on the crystal's structure and ground state.", "Without a U, r²SCAN can turn an insulating oxide or halide with moments into a metal.", "The magnetic orders were compared without spin–orbit coupling, which is strong on Rh and Ir, and can change which is lowest.", "r²SCAN can give a metal moments that are too large, or that the real one lacks, and can choose the wrong order."], "values": {"band_gap_eV": 0.0, "gap_of_one_spin_eV": 3.19, "sizes_of_the_largest_moments_within_atomic_spheres_μB": {"Ir": 0.81, "Rh": 0.34, "O": 0.23}}, "structure": {"cell": {"a": 4.934, "c": 8.393}, "sites": [["Al", "2c", "1/3", "2/3", 0.25], ["Rh", "2b", 0, 0, 0], ["Ir", "2d", "2/3", "1/3", 0.25], ["O", "12i", 0.0118, 0.3482, 0.1292]], "relaxed_in": "r²SCAN", "starting_structure": "a calculated one from the Alexandria database"}, "ground_state": {"method": "r²SCAN", "program": "dft", "energy_above_hull_meV_per_atom": 94, "band_gap_eV": 0.0, "band_gap_with_spin_orbit_eV": 0.0, "magnetic_order": "ferromagnetic"}, "notes_on_the_results": {"notes": ["The valence and conduction bands overlap, by at least 0.12 eV.", "It is a half-metal in HSE06: the majority spin has a gap of 3.19 eV, with the Fermi level about 0.7 eV above the gap's lower edge.", "In r²SCAN it isn't a half-metal."]}, "run_times": {"this_property": ["HSE06 single point with band energies, 2 runs (18 atoms, 144 k-points, bands at 10 k-points, spin-polarised): 88 s to 2.6 min each on 16 vCPUs.", "PBEsol+U single point, 8 runs (18 atoms, 18 k-points, spin-polarised): 9 to 26 s each on 4 vCPUs (Intel Xeon), summing to 2.0 min.", "PBEsol+U search for the lowest filling of the orbitals (18 atoms, 18 k-points, spin-polarised, light settings): 2.3 min on 4 vCPUs (Intel Xeon).", "Together these used 82 vCPU-minutes."]}}